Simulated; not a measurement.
{"formula": "La4SbTe7", "space_group": "P-4m2", "property": "Mössbauer parameters", "of": {"nucleus": "121Sb"}, "method": {"name": "r²SCAN+rVV10", "program": "dft", "known_error": "In our tests its isomer shifts missed 16 measured ones by 0.5 mm/s on average, and its quadrupole couplings missed 83 measured ones of various elements, three of them Sb's, by 10% in the median."}, "notes": ["The parameters are for atoms at rest. Velocities are for the γ ray of 37.13 keV. The coupling is eQVzz, for the ground level's tabulated quadrupole moment Q of −543 mb (Stone, IAEA, INDC(NDS)-0833, 2021).", "The isomer shift is against InSb, from the density at the nucleus by a straight line that is fitted to the measured shifts of 16 sites. In our tests that line put InSb itself at +0.47 mm/s, and not at zero. How well it ranks similar crystals hasn't been tested.", "Spin–orbit coupling is left out, which can move the gradients at and beside Sb and Te. In our tests it moved some heavy elements' by next to nothing, and Bi's in Bi₂Se₃ by over half."], "structure": {"cell": {"a": 4.504, "c": 18.696}, "sites": [["La", "2g", 0, 0.5, 0.1388], ["La", "2g", 0, 0.5, 0.6362], ["Sb", "1a", 0, 0, 0], ["Te", "1b", 0.5, 0.5, 0], ["Te", "1c", 0.5, 0.5, 0.5], ["Te", "1d", 0, 0, 0.5], ["Te", "2g", 0, 0.5, 0.3176], ["Te", "2g", 0, 0.5, 0.8142]], "relaxed_in": "r²SCAN+rVV10", "starting_structure": "a calculated one from the Materials Project"}, "values": {"sites": {"Sb": {"isomer_shift_mm_per_s": -1.99, "quadrupole_coupling_mm_per_s": 20.12, "Vzz_1e21_V_per_m2": -45.9, "asymmetry": 0, "Vzz_axis": "along c"}}}, "ground_state": {"method": "r²SCAN+rVV10", "program": "dft", "energy_above_hull_meV_per_atom": 1, "magnetic_order": "none"}, "notes_on_the_results": {"notes": ["By Löwdin's projections, Sb's valence shell holds 1.74 s and 3.39 p electrons, of which the p orbital along the axis of Vzz holds 1.41 electrons, and the two across it 0.99 each on average. These counts move charge from anions to cations, so they compare only between sites with like neighbours, and to about 0.03 electron. In our tests such counts followed large changes of a gradient, but not always those of about 10%. In a few test crystals an s electron was worth about −19 mm/s of shift, and a p electron +1."]}, "run_times": {"this_property": ["r²SCAN+rVV10 single point with electric field gradients, 2 runs (12 atoms): 23 s (256 k-points) and 27 s (484 k-points) on 16 vCPUs (AMD EPYC).", "r²SCAN+rVV10 single point (12 atoms, 256 k-points): 34 s on 16 vCPUs (AMD EPYC).", "Together these used 22 vCPU-minutes."]}}